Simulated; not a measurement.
{"material": "Au(111) on In₂O₃(0001) (corundum structure)", "family": "metal films on oxides and halides", "design": {"metal": "Au(111)", "substrate": "rh-In2O3(0001)"}, "interface": "Au(111) on In₂O₃(0001) (corundum structure)", "metal_structure": "fcc", "model": "A clean film on a clean face, at 0 K. It is strained to a common cell with at least six of its atoms to a layer, and never to a smaller one or a multiple of that, even where the two lattices match, so it usually meets the face at many different sites. The work of adhesion is the work to part them, or twice the metal's surface energy if that is less. The contact angle follows from it by the Young–Dupré equation.", "method": "r²SCAN+rVV10 with PAW at 450 eV, in the DFT code. The learned potential PET-MAD searched for the face's reconstruction and the film's placing, and DFT relaxed the lowest that it found, with the ceramic's lower half held and the film's outer layers rigid. There is no dipole correction. Each material's crystal and surface energy, and an insulator's band edges, were calculated once beforehand, and aren't among this design's timed runs.", "check_against_measurements": {"summary": "The work of adhesion was compared with published wetting, mostly read at second hand (Harding 1970, Ogino 1973, Li 1992, Gladkikh 2015, and others). Nearly all is of liquid drops, whose works were divided by 0.78, the median ratio of the liquids' measured tensions to the calculated surface energies. On 46 pairs, changes were 0.73 J/m² off, against 0.84 for predicting none, but changes of substrate alone were no better than predicting none, and Fe, Co and Ni on silica came out about 1 J/m² too low. So the least change is supported only for a change of metal. A single contact angle, fitted to all pairs, does better, at 0.60. Pairs that reacted in the laboratory were left out, though some are allowed here, such as Ti on MgO. The angle was not scored, and the height and the barrier are unchecked. Three pairs that were found later, on Y₂O₃ and BaTiO₃, were missed by 0.4 to 0.6 J/m², and leave those figures nearly as they are. Only 16 of the listed crystals were compared, so the rest are unchecked, as are films of Sb, Bi and compounds.", "properties": {"work of adhesion": {"bar": "missed, with an error in a change of 0.73 J/m² where at most 0.45 was allowed, and 73% of signs right where 80% were needed", "least_change_taken_as_resolved": "0.8 J/m²"}}, "failed": {"a work of adhesion's change between two substrates": "an error in a change of 0.68 J/m², against a bar of 0.45 and 0.60 for predicting no change"}}, "known_limit": "The work to part is the strained film's, while the metal's surface energy is the unstrained one. The contact angle, the cap on the work of adhesion and any interface energy therefore mix the two, and may be biased where the strain changes the film's area by over 5%, as it does in this cell. The size of that bias wasn't calculated.", "warnings": ["A barrier below about 1 eV may be no barrier at all, since r²SCAN's Fermi level stops near its own conduction edge, which lies up to 0.8 eV below HSE06's."], "work_of_adhesion_J_per_m2": 1.11, "work_to_part_J_per_m2": 1.11, "work_to_part_before_sides_relax_J_per_m2": 1.34, "work_to_part_by_PET_MAD_J_per_m2": 0.64, "given_back_as_sides_relax_J_per_m2": {"film": 0.07, "ceramic": 0.16}, "contact_angle_degrees": 95, "metal_surface_energy_J_per_m2": 1.22, "ceramic_surface_energy_mean_of_both_faces_J_per_m2": 1.58, "first_layer_above_highest_ceramic_atom_angstrom": 2.11, "first_layer_to_nearest_ceramic_atom": {"Au–In": {"least_angstrom": 2.68, "mean_angstrom": 3.02, "film_atoms": 13, "film_atoms_near_the_least": 7, "near_means_within_angstrom": 0.35}, "Au–O": {"least_angstrom": 2.5, "mean_angstrom": 2.84, "film_atoms": 13, "film_atoms_near_the_least": 8, "near_means_within_angstrom": 0.35}}, "in_the_top_angstrom_of_a_cell_of_the_bare_face": "1 In and 3 O", "area_angstrom2": 104.7, "film_principal_strains": [0.0517, 0.0517], "angle_as_laid_between_film_shortest_in_plane_bond_and_face_shortest_repeat_degrees": 13.9, "k_mesh": [3, 3, 1], "electron_barrier_with_HSE06_edges_eV": 0.59, "ceramic_HSE06_gap_on_its_mesh_eV": 2.8, "barrier_range_over_the_middle_atoms_eV": 0.24, "barrier_definition": "The bulk's HSE06 conduction edge, lined up on the electrostatic potential at the slab's middle atoms, less the slab's r²SCAN+rVV10 Fermi level. The range is the span of those atoms' line-ups. That span is between single sites of a thin, relaxed slab, and isn't the mean's error. In 173 test designs the innermost atoms alone moved the mean by at most about 0.25 eV.", "bulk_HSE06_and_r2SCAN_edges_seconds_on_16_CPUs": 55, "structure_relaxed_by_PET_MAD": {"cell_angstrom": [[5.497, 9.522, 0.0], [-10.995, 0.0, 0.0], [0.0, 0.0, 28.039]], "elements": ["In", "In", "In", "In", "O", "O", "O", "O", "O", "O", "O", "O", "O", "O", "O", "O", "In", "In", "In", "In", "In", "In", "In", "In", "O", "O", "O", "O", "O", "O", "O", "O", "O", "O", "O", "O", "In", "In", "In", "In", "In", "In", "In", "In", "O", "O", "O", "O", "O", "O", "O", "O", "O", "O", "O", "O", "In", "In", "In", "In", "In", "In", "In", "In", "O", "O", "O", "O", "O", "O", "O", "O", "O", "O", "O", "O", "In", "In", "In", "In", "Au", "Au", "Au", "Au", "Au", "Au", "Au", "Au", "Au", "Au", "Au", "Au", "Au", "Au", "Au", "Au", "Au", "Au", "Au", "Au", "Au", "Au", "Au", "Au", "Au", "Au", "Au", "Au", "Au", "Au", "Au", "Au", "Au", "Au", "Au", "Au", "Au", "Au", "Au", "Au", "Au", "Au", "Au", "Au", "Au", "Au", "Au", "Au", "Au", "Au", "Au", "Au"], "positions_angstrom": [[-2.75, 1.589, 5.5], [-0.002, 6.35, 5.5], [-8.248, 1.589, 5.5], [-5.499, 6.35, 5.5], [0.769, 1.693, 5.641], [3.518, 6.454, 5.641], [-4.728, 1.693, 5.641], [-1.98, 6.454, 5.641], [0.897, 4.583, 5.643], [3.646, 9.344, 5.643], [-4.6, 4.583, 5.643], [-1.851, 9.344, 5.643], [-1.669, 3.248, 5.644], [1.08, 8.009, 5.644], [-7.166, 3.248, 5.644], [-4.418, 8.009, 5.644], [-5.498, 0.001, 6.588], [-2.749, 4.762, 6.588], [-0.0, 0.001, 6.588], [2.748, 4.762, 6.588], [-0.0, 3.174, 7.047], [2.749, 7.935, 7.047], [-5.497, 3.174, 7.047], [-2.749, 7.935, 7.047], [-0.834, 1.441, 8.082], [1.915, 6.201, 8.082], [-6.331, 1.441, 8.082], [-3.582, 6.201, 8.082], [-3.579, 3.316, 8.079], [-0.83, 8.077, 8.079], [-9.076, 3.316, 8.079], [-6.328, 8.077, 8.079], [-1.084, 4.764, 8.082], [-3.833, 0.003, 8.082], [-6.582, 4.764, 8.082], [-9.33, 0.003, 8.082], [-2.749, 1.587, 8.978], [-0.0, 6.348, 8.978], [-8.246, 1.587, 8.978], [-5.497, 6.348, 8.978], [-5.5, 0.013, 9.632], [-2.747, 4.762, 9.615], [0.01, 0.002, 9.632], [2.741, 4.748, 9.635], [-1.914, 0.16, 10.522], [0.812, 4.914, 10.518], [-7.417, 0.154, 10.553], [-4.632, 4.882, 10.616], [-1.923, 3.05, 10.588], [0.811, 7.789, 10.53], [-7.388, 3.026, 10.555], [-4.661, 7.773, 10.519], [-4.407, 1.6, 10.55], [-1.688, 6.346, 10.579], [-9.908, 1.609, 10.531], [-7.146, 6.327, 10.531], [0.019, 3.189, 11.568], [2.746, 7.934, 11.514], [-5.493, 3.148, 11.602], [-2.768, 7.954, 11.566], [-2.718, 1.567, 12.025], [-0.0, 6.364, 12.02], [-8.256, 1.603, 12.024], [-5.515, 6.352, 12.019], [-0.757, 4.67, 12.998], [1.964, 9.401, 12.923], [-6.211, 4.648, 13.087], [-3.553, 9.441, 12.963], [-0.878, 1.798, 13.041], [1.865, 6.532, 12.922], [-6.417, 1.744, 13.038], [-3.684, 6.564, 13.016], [1.707, 3.158, 12.958], [4.399, 7.875, 12.927], [-3.82, 3.03, 13.073], [-1.119, 7.848, 13.045], [0.016, 9.499, 13.447], [-2.767, 4.768, 13.171], [-5.52, 9.503, 13.473], [-8.223, 4.816, 13.481], [1.152, 8.623, 15.788], [1.789, 11.721, 15.573], [-1.09, 11.074, 15.607], [-3.858, 10.011, 15.709], [3.97, 9.345, 15.788], [2.773, 14.541, 15.855], [-0.178, 13.96, 15.52], [-3.376, 12.882, 15.725], [4.709, 12.237, 15.537], [-1.754, 7.796, 15.543], [0.776, 16.74, 15.633], [8.667, 16.057, 15.716], [5.712, 15.105, 15.664], [2.763, 8.146, 18.014], [3.514, 11.135, 17.898], [0.626, 10.426, 17.879], [-2.191, 9.628, 17.89], [-5.249, 8.865, 17.93], [4.494, 13.922, 17.944], [1.386, 13.304, 17.927], [-1.504, 12.611, 17.899], [6.488, 11.718, 17.94], [5.287, 16.899, 17.918], [2.388, 16.304, 17.952], [-0.589, 15.485, 17.895], [7.416, 14.726, 17.916], [4.449, 7.664, 20.172], [5.295, 10.593, 20.172], [2.334, 9.861, 20.172], [-0.626, 9.128, 20.172], [-3.586, 8.396, 20.172], [6.14, 13.523, 20.172], [3.18, 12.79, 20.172], [0.22, 12.058, 20.172], [-2.74, 11.326, 20.172], [6.986, 16.453, 20.172], [4.026, 15.72, 20.172], [1.066, 14.988, 20.172], [-1.894, 14.255, 20.172], [1.066, 8.64, 22.54], [1.912, 11.57, 22.54], [-1.048, 10.837, 22.54], [-4.008, 10.105, 22.54], [4.026, 9.372, 22.54], [2.757, 14.5, 22.54], [-0.203, 13.767, 22.54], [-3.163, 13.035, 22.54], [4.872, 12.302, 22.54], [-1.894, 7.908, 22.54], [0.643, 16.697, 22.54], [8.678, 15.964, 22.54], [5.718, 15.232, 22.54]]}, "structure_relaxed_by_DFT": {"cell_angstrom": [[5.497, 9.522, 0.0], [-10.995, 0.0, 0.0], [0.0, 0.0, 28.039]], "elements": ["In", "In", "In", "In", "O", "O", "O", "O", "O", "O", "O", "O", "O", "O", "O", "O", "In", "In", "In", "In", "In", "In", "In", "In", "O", "O", "O", "O", "O", "O", "O", "O", "O", "O", "O", "O", "In", "In", "In", "In", "In", "In", "In", "In", "O", "O", "O", "O", "O", "O", "O", "O", "O", "O", "O", "O", "In", "In", "In", "In", "In", "In", "In", "In", "O", "O", "O", "O", "O", "O", "O", "O", "O", "O", "O", "O", "In", "In", "In", "In", "Au", "Au", "Au", "Au", "Au", "Au", "Au", "Au", "Au", "Au", "Au", "Au", "Au", "Au", "Au", "Au", "Au", "Au", "Au", "Au", "Au", "Au", "Au", "Au", "Au", "Au", "Au", "Au", "Au", "Au", "Au", "Au", "Au", "Au", "Au", "Au", "Au", "Au", "Au", "Au", "Au", "Au", "Au", "Au", "Au", "Au", "Au", "Au", "Au", "Au", "Au", "Au"], "positions_angstrom": [[-2.75, 1.589, 5.5], [-0.002, 6.35, 5.5], [-8.248, 1.589, 5.5], [-5.499, 6.35, 5.5], [0.769, 1.693, 5.641], [3.518, 6.454, 5.641], [-4.728, 1.693, 5.641], [-1.98, 6.454, 5.641], [0.897, 4.583, 5.643], [3.646, 9.344, 5.643], [-4.6, 4.583, 5.643], [-1.851, 9.344, 5.643], [-1.669, 3.248, 5.644], [1.08, 8.009, 5.644], [-7.166, 3.248, 5.644], [-4.418, 8.009, 5.644], [-5.498, 0.001, 6.588], [-2.749, 4.762, 6.588], [-0.0, 0.001, 6.588], [2.748, 4.762, 6.588], [-0.0, 3.174, 7.047], [2.749, 7.935, 7.047], [-5.497, 3.174, 7.047], [-2.749, 7.935, 7.047], [-0.834, 1.441, 8.082], [1.915, 6.201, 8.082], [-6.331, 1.441, 8.082], [-3.582, 6.201, 8.082], [-3.579, 3.316, 8.079], [-0.83, 8.077, 8.079], [-9.076, 3.316, 8.079], [-6.328, 8.077, 8.079], [-1.084, 4.764, 8.082], [-3.833, 0.003, 8.082], [-6.582, 4.764, 8.082], [-9.33, 0.003, 8.082], [-2.749, 1.587, 8.978], [0.0, 6.348, 8.978], [-8.246, 1.587, 8.978], [-5.497, 6.348, 8.978], [-5.5, 0.016, 9.635], [-2.749, 4.763, 9.617], [0.012, 0.003, 9.636], [2.741, 4.75, 9.639], [-1.913, 0.165, 10.511], [0.81, 4.915, 10.507], [-7.419, 0.152, 10.539], [-4.64, 4.885, 10.594], [-1.917, 3.054, 10.578], [0.814, 7.792, 10.515], [-7.386, 3.024, 10.537], [-4.657, 7.772, 10.502], [-4.407, 1.608, 10.534], [-1.692, 6.349, 10.57], [-9.911, 1.615, 10.521], [-7.151, 6.333, 10.517], [0.02, 3.196, 11.564], [2.747, 7.94, 11.509], [-5.495, 3.153, 11.588], [-2.775, 7.957, 11.557], [-2.718, 1.573, 12.014], [-0.001, 6.375, 12.005], [-8.256, 1.606, 12.014], [-5.521, 6.354, 12.005], [-0.749, 4.684, 12.988], [1.958, 9.411, 12.894], [-6.234, 4.648, 13.044], [-3.571, 9.447, 12.928], [-0.876, 1.805, 13.026], [1.863, 6.535, 12.896], [-6.408, 1.739, 13.001], [-3.69, 6.563, 12.999], [1.716, 3.171, 12.931], [4.41, 7.894, 12.889], [-3.82, 3.044, 13.045], [-1.122, 7.864, 13.013], [0.022, 9.505, 13.463], [-2.759, 4.776, 13.194], [-5.524, 9.509, 13.507], [-8.236, 4.828, 13.507], [1.14, 8.596, 15.763], [1.749, 11.721, 15.512], [-1.094, 11.131, 15.576], [-3.787, 9.944, 15.669], [3.941, 9.341, 15.763], [2.785, 14.512, 15.865], [-0.166, 14.003, 15.473], [-3.459, 12.82, 15.683], [4.644, 12.203, 15.464], [-1.707, 7.734, 15.486], [0.817, 16.743, 15.558], [8.672, 16.048, 15.684], [5.721, 15.045, 15.586], [2.758, 8.133, 17.956], [3.481, 11.151, 17.833], [0.633, 10.436, 17.811], [-2.142, 9.627, 17.83], [-5.248, 8.835, 17.853], [4.54, 13.879, 17.878], [1.343, 13.29, 17.868], [-1.542, 12.634, 17.835], [6.46, 11.652, 17.87], [5.283, 16.844, 17.852], [2.398, 16.334, 17.884], [-0.567, 15.496, 17.829], [7.409, 14.718, 17.84], [4.447, 7.661, 20.075], [5.293, 10.591, 20.075], [2.333, 9.858, 20.075], [-0.627, 9.126, 20.075], [-3.587, 8.394, 20.075], [6.138, 13.521, 20.075], [3.178, 12.788, 20.075], [0.218, 12.056, 20.075], [-2.742, 11.323, 20.075], [6.984, 16.45, 20.075], [4.024, 15.718, 20.075], [1.064, 14.985, 20.075], [-1.896, 14.253, 20.075], [1.064, 8.638, 22.442], [1.91, 11.567, 22.442], [-1.05, 10.835, 22.442], [-4.01, 10.103, 22.442], [4.024, 9.37, 22.442], [2.756, 14.497, 22.442], [-0.204, 13.765, 22.442], [-3.164, 13.032, 22.442], [4.87, 12.3, 22.442], [-1.896, 7.905, 22.442], [0.641, 16.694, 22.442], [8.676, 15.962, 22.442], [5.716, 15.23, 22.442]]}, "notes_on_the_results": {"warnings": ["The ceramic's top, from which the height is taken, is at its highest In, and 0.44 Å above the bare face's. Of the atoms in its outer 1 Å, 4 of 4 In have risen by 0.13 to 0.44 Å. The rest have kept their heights within 0.1 Å."]}, "run_times": ["search of a film's placings with PET-MAD (132 atoms): 65 s on 16 vCPUs (AMD EPYC).", "r²SCAN+rVV10 relaxation of a slab, 5 runs (52 to 132 atoms): 87 to 410 s each on 16 vCPUs (AMD EPYC, Intel Xeon).", "r²SCAN+rVV10 levels of a slab (132 atoms): 180 s on 16 vCPUs (Intel Xeon)."]}